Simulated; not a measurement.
{"formula": "YZrAg6", "space_group": "Pmm2", "property": "orbital make-up of the electronic states", "method": {"name": "r²SCAN, with Löwdin's projections of the states", "program": "our DFT code", "known_error": "In our tests on 61 crystals, our DFT code and VASP agreed within 0.05 eV on a centre and 1 point on a share nine times in ten, but another choice of orbitals often changes a share by 10 to 60% of itself, and typically moves a centre by 0.1 eV, or by 0.3 for an early metal's d and 0.7 for a metal's p."}, "notes": ["Our DFT code projects the states on free atoms' orbitals, made orthogonal by Löwdin's method, and our own script averages over energy, so counts and shares are approximate.", "A shell's centre is the mean energy of the middle 80% of its filled states, over all its element's atoms, and its marks are the means around their 10% and 90% points. Its count includes its share of the bonds, so a formally empty shell has one too.", "Energies are from the Fermi level, and states are counted down to −12 eV, or −17 for Y 4d and Zr 4d. A shell may have gaps between its marks, so its centre is a mean and needn't be a level. Weight in a distant band can pull a mark far out, and the centre too.", "Densities of states are of both spins, and are converged to about 5%, except beside narrow peaks and in dips. Those at the Fermi level are averaged over about 0.1 eV, so beside a steep edge they take in its tail.", "The rest of the states lies in shells that aren't named, such as most elements' outer s, or in no orbital, as between the atoms. Most metals' empty p shells aren't projected on, so their neighbours' counts and shares take in part of that weight.", "The d shell of Y is wide enough to take in part of the neighbours' states, so its weight in the filled states and at the Fermi level can be too high."], "structure": {"cell": {"a": 4.912, "b": 6.16, "c": 5.065}, "sites": [["Y", "1a", 0, 0, 0], ["Zr", "1d", 0.5, 0.5, 0.3131], ["Ag", "1b", 0, 0.5, 0.9887], ["Ag", "1c", 0.5, 0, 0.3483], ["Ag", "2g", 0, 0.2664, 0.4939], ["Ag", "2h", 0.5, 0.258, 0.8188]], "relaxed_in": "r²SCAN", "starting_structure": "a calculated one from the Open Quantum Materials Database"}, "values": {"filled_shells": {"Y 4d": {"electrons_per_atom": 2.3, "centre_eV": -2.46, "lower_mark_eV": -5.9, "upper_mark_eV": -0.3}, "Zr 4d": {"electrons_per_atom": 3.2, "centre_eV": -2.03, "lower_mark_eV": -5.9, "upper_mark_eV": -0.2}, "Ag 4d": {"electrons_per_atom": 9.8, "centre_eV": -5.15, "lower_mark_eV": -6.2, "upper_mark_eV": -4.1}}, "states_at_the_fermi_level_per_eV_per_atom": 0.53, "mean_states_per_eV_per_atom_in_ranges_from_the_fermi_level": {"−1.5 to 0 eV": 0.45, "−0.3 to 0 eV": 0.45, "0 to 0.3 eV": 0.53, "0 to 1.5 eV": 0.49}, "shares_at_the_fermi_level_percent": {"Zr 4d": 43, "Y 4d": 18, "Ag 4d": 7, "the rest": 32}, "states_at_the_fermi_level_per_eV_per_atom_of_its_element": {"Y 4d": 0.77, "Zr 4d": 1.82, "Ag 4d": 0.051}}, "ground_state": {"method": "r²SCAN", "program": "our DFT code", "energy_above_hull_meV_per_atom": 29, "magnetic_order": "none"}, "notes_on_the_results": {"notes": ["Within 1.5 eV of the Fermi level the density of states, per eV and atom and averaged over about 0.1 eV, is highest (0.74) at the upper end of that range. Within 1.5 eV of the Fermi level it is lowest (0.37) at the lower end of that range."]}, "run_times": {"this_property": ["Our DFT code, r²SCAN single point with density of states (8 atoms, 294 k-points, 2,002-point k-mesh for the density of states): 56 s on 16 vCPUs (AMD EPYC)."]}}